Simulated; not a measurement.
{"formula": "CaNiPaS4", "space_group": "P2_1/m", "property": "Bader charges", "method": {"name": "r²SCAN, with Bader's analysis of the density", "program": "our DFT code", "known_error": "In our tests on over 100 crystals, our DFT code's and VASP's mean charges of an element differed by 0.01 e in the median, and by about 0.3 e at most, in perchlorates, where our DFT code's match a calculation with all the electrons."}, "notes": ["Sites are numbered by element in the order of the structure's list, and are given only where an element's atoms differ by 0.05 e or more.", "A Bader charge is not an oxidation state: in a salt it's usually smaller, and in an alloy it also counts how the atoms share the space.", "Our own script averages the atoms' charges, and gives any maximum of the density on a bond between two like atoms of a non-metal or metalloid to those atoms.", "Electrons between the atoms, as in an electride, count as an atom's unless the density has a maximum there.", "The values leave out spin–orbit coupling.", "The remaining notes are on the crystal's structure and ground state.", "Few compounds of Pa have been made, so a missing competing phase is likelier than usual.", "r²SCAN puts the filled 5f levels of protactinium too high and the empty ones too low, which can close a gap."], "values": {"mean_charges_e": {"Ca": 1.55, "Ni": 0.38, "Pa": 2.24, "S": -1.04}, "charges_of_unlike_sites_e": {"S1": -1.09, "S2": -1.14, "S3": -0.97}, "mean_basin_volumes_Å3": {"Ca": 13.5, "Ni": 11.5, "Pa": 18.5, "S": 23.8}}, "structure": {"cell": {"a": 6.374, "b": 5.793, "c": 7.829, "beta": 106.37}, "sites": [["Ca", "2e", 0.2374, 0.25, 0.4396], ["Ni", "2e", 0.7361, 0.25, 0.8322], ["Pa", "2e", 0.2456, 0.25, 0.9381], ["S", "2e", 0.9327, 0.25, 0.1058], ["S", "2e", 0.9336, 0.25, 0.6341], ["S", "4f", 0.4866, 0.5112, 0.7621]], "relaxed_in": "r²SCAN", "starting_structure": "a calculated one from the Alexandria database"}, "ground_state": {"method": "r²SCAN", "program": "our DFT code", "energy_above_hull_meV_per_atom": 66, "magnetic_order": "none"}, "run_times": {"this_property": ["Our DFT code, r²SCAN single point with Bader charges (14 atoms, 336 k-points): 64 s on 16 vCPUs (Intel Xeon)."]}}